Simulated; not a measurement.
{"formula": "Y4GeSiC", "space_group": "Cmcm", "property": "optical response and colour of a metal", "method": {"name": "r²SCAN", "program": "dft", "known_error": "In our tests on 21 metals, its reflectance near 633 nm missed the measured one by 4 percentage points in the median, but by 19 to 28 in copper, TiN and AuAl₂, and in an earlier test by 38 in VN."}, "notes": ["The spectrum is that of independent particles, without local fields or spin–orbit coupling. The free electrons' damping isn't calculated, but taken as 0.1 eV. The transitions between bands are smeared by 0.1 eV, and their lifetimes, which would smooth peaks and dips, are left out.", "A reflectance is a flat surface's at normal incidence, and the colour is that of its mirror reflection in daylight. They and ε are means over polarisations. The film is free-standing and has that mean ε, and the sunlight is AM1.5G. The sphere is far smaller than the wavelength, and a value for a range is a mean over photon energy."], "caution": "Some of these results are doubtful; see the notes after them.", "structure": {"cell": {"a": 6.617, "b": 15.158, "c": 6.618}, "sites": [["Y", "4c", 0, 0.0814, 0.25], ["Y", "4c", 0, 0.418, 0.25], ["Y", "8d", 0.25, 0.25, 0], ["Ge", "4c", 0, 0.6125, 0.25], ["Si", "4c", 0, 0.8867, 0.25], ["C", "4c", 0, 0.25, 0.25]], "relaxed_in": "r²SCAN", "starting_structure": "a calculated one from the Alexandria database"}, "values": {"unscreened_plasma_energy_of_free_electrons_eV": null, "polarisation_of_plasmon_and_onset": "none, as they are those of the mean ε", "lowest_plasmon_eV": null, "interband_onset_eV": null, "reflectance_percent": {"450 nm": 40, "550 nm": 47, "633 nm": 46, "650 nm": 46}, "permittivity_at_633_nm": {"ε1": 8.4, "ε2": 17}, "interband_ε2": {"0.5 eV": 20, "0.75 eV": 22, "1 eV": 16, "1.25 eV": 15, "1.5 eV": 14, "2 eV": 17, "3 eV": 9.8, "5 eV": 7.5}, "colour_CIELAB": {"L*": 74, "a*": -2, "b*": 6, "C*": 7}, "sunlight_absorbed_by_an_opaque_piece_percent": 55, "daylight_through_a_10_nm_film_percent": 28, "width_of_hyperbolic_range_eV": 0.0, "absorption_of_a_small_sphere_in_water_um2_per_um3": {"400 to 700 nm": 16, "700 to 1350 nm": 5.0}, "mean_interband_ε2_from_800_to_2500_nm": 18}, "ground_state": {"method": "r²SCAN", "program": "dft", "energy_above_hull_meV_per_atom": 45, "magnetic_order": "none"}, "notes_on_the_results": {"notes": ["In this method it is a semimetal, whose few free carriers depend on how the Fermi level is smeared. Their plasma energy comes out about 1.4 eV, which is too rough to count as a value, and the plasmon gets none either.", "Up to 8 eV, the mean ε₂ of the transitions between bands has local peaks of 24 at 0.6 eV, 18 at 2.1 eV and 13 at 4.0 eV. It is already over 1 at 0.3 eV, the lowest energy that is looked at, so no onset is given.", "At 633 nm, depending on the polarisation, it reflects 45% along a, 48% along b and 45% along c, a contrast of 3 points.", "The absorption of a small sphere of it in water has no strong, clear peak between 0.5 and 5 eV, but rises to 62 μm² per μm³ by 5 eV. The sphere's plasmon needs ε₁ near −3.5 and a small ε₂.", "From 4.01 eV to 6.05 eV, ε₁ is negative for one polarisation and positive for another, and that is the widest of several such stretches. But to count as hyperbolic it has to be larger in size than ε₂ in both, and no such range is 0.05 eV wide. Within that stretch it comes nearest at 4.48 eV, where ε is −2.4 + 6.8i along a, 2.3 + 6.7i along b and −2.4 + 6.9i along c."]}, "run_times": {"this_property": ["r²SCAN single point with independent-particle optics (14 atoms, 200 k-points, 100-point k-mesh for the optics, 201 bands, k·p interpolation between the k-points): 3.2 min on 4 vCPUs (AMD EPYC)."]}}